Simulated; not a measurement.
{"formula": "Sc6FeGa2", "space_group": "P-62m", "property": "optical response and colour of a metal", "method": {"name": "r²SCAN", "program": "dft", "known_error": "In our tests on 21 metals, its reflectance near 633 nm missed the measured one by 4 percentage points in the median, but by 19 to 28 in copper, TiN and AuAl₂, and in an earlier test by 38 in VN."}, "notes": ["The spectrum is that of independent particles, without local fields or spin–orbit coupling. The free electrons' damping isn't calculated, but taken as 0.1 eV. The transitions between bands are smeared by 0.1 eV, and their lifetimes, which would smooth peaks and dips, are left out.", "A reflectance is a flat surface's at normal incidence, and the colour is that of its mirror reflection in daylight. They and ε are means over polarisations. The film is free-standing and has that mean ε, and the sunlight is AM1.5G. The sphere is far smaller than the wavelength, and a value for a range is a mean over photon energy.", "These are the figures of the magnetic order that is given, and can change much with that order. The plasma energy and colour can be far off if the moments are false.", "The lowest plasmon is taken as the first energy at which ε₁ rises through zero with an ε₂ under 2, or under 5 if that zero is sharp. The strongest peak of energy loss can lie far higher. Over 8 eV ε₁ often grazes zero, so the plasmon can be many eV wide, and another zero could have counted. Its energy hasn't been tested against measurement.", "The remaining notes are on the crystal's structure and ground state.", "r²SCAN puts the magnetic metals Cr, Fe and Co too low in energy beside many of their compounds, so one that has been made can seem unstable, most of all where that element is among its competing phases.", "r²SCAN can give a metal moments that are too large, or that the real one lacks, and can choose the wrong order."], "structure": {"cell": {"a": 7.707, "c": 3.607}, "sites": [["Sc", "3f", 0.4027, 0, 0], ["Sc", "3g", 0.7542, 0, 0.5], ["Fe", "1a", 0, 0, 0], ["Ga", "2d", "1/3", "2/3", 0.5]], "relaxed_in": "r²SCAN", "starting_structure": "a calculated one from the Alexandria database"}, "values": {"unscreened_plasma_energy_of_free_electrons_eV": 2.5, "least_unscreened_plasma_energy_over_polarisations_eV": 1.36, "polarisation_of_plasmon_and_onset": "along c", "lowest_plasmon_eV": 13.97, "interband_onset_eV": null, "reflectance_percent": {"450 nm": 42, "550 nm": 42, "633 nm": 46, "650 nm": 47}, "permittivity_at_633_nm": {"ε1": 0.07, "ε2": 13}, "interband_ε2": {"0.5 eV": 44, "0.75 eV": 44, "1 eV": 45, "1.25 eV": 24, "1.5 eV": 19, "2 eV": 13, "3 eV": 11, "5 eV": 6.1}, "colour_CIELAB": {"L*": 72, "a*": 4, "b*": 1, "C*": 4}, "sunlight_absorbed_by_an_opaque_piece_percent": 47, "daylight_through_a_10_nm_film_percent": 36, "width_of_hyperbolic_range_eV": 0.0, "absorption_of_a_small_sphere_in_water_um2_per_um3": {"400 to 700 nm": 19, "700 to 1350 nm": 6.8}, "mean_interband_ε2_from_800_to_2500_nm": 35}, "ground_state": {"method": "r²SCAN", "program": "dft", "energy_above_hull_meV_per_atom": 40, "magnetic_order": "ferrimagnetic"}, "notes_on_the_results": {"notes": ["The free electrons' plasma energy is 2.50 eV (1.4 across c and 3.9 along c). The plasmon is given for light polarised along c, where the crystal conducts best. That polarisation's ε₁ first rises through zero at 0.77 eV, but with an ε₂ of 38 that is too damped to count as a plasmon. The lowest zero that is sharp, or has little loss, is the plasmon at 13.97 eV.", "For light polarised along c, the ε₂ of the transitions between bands is already over 1 at 0.3 eV, the lowest energy that is looked at, so no onset is given. A clear window, in which it stays under 1 just above the plasmon, is looked for only where the plasmon lies under 5 eV.", "At 633 nm, by axis, ε is 0.46 + 13i across c and −0.69 + 12i along c.", "The absorption of a small sphere of it in water has no strong, clear peak between 0.5 and 5 eV, but rises to 76 μm² per μm³ by 5 eV. The sphere's plasmon needs ε₁ near −3.5 and a small ε₂.", "From 5.23 eV to 5.74 eV, ε₁ is negative for one polarisation and positive for another, and that is the widest of several such stretches. But to count as hyperbolic it has to be larger in size than ε₂ in both, and no such range is 0.05 eV wide. Within that stretch it comes nearest at 5.36 eV, where ε is 0.72 + 5.7i across c and −2.6 + 6.2i along c."]}, "run_times": {"this_property": ["r²SCAN single point with independent-particle optics (9 atoms, 686 k-points, 145 bands, k·p interpolation between the k-points, spin-polarised): 4.9 min on 4 vCPUs (AMD EPYC)."]}}